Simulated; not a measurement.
{"material": "amorphous Ge₁₃Se₈₇", "nominal_atomic_percent": {"Ge": 13.0, "Se": 87.0}, "how_its_cells_were_made": "A learned potential (a NEP) cooled 6 melts of about 100 atoms (starting temperature 1200 K) at 0.7 K/ps, under 0.3 GPa, and another, PET-MAD, annealed them. VASP, in r²SCAN+rVV10 without spin, then relaxed each glass's atoms and volume at 0 K. The melts were cooled under a load, which was chosen to bring six trial glasses near their measured densities. So fast a quench leaves more disorder than a real glass has, and the composition may really crystallise or unmix.", "cells": 6, "density": {"method": "The volume that VASP's r²SCAN+rVV10 gave after the learned potential's quench.", "known_error": "It was about 4% under the measured density in 32 chalcogenide glasses and films.", "g_per_cm3": 4.19}, "thermal_conductivity": {"method": "Calculated by the harmonic theory of Allen and Feldman, in r²SCAN+rVV10 without spin, by our plane-wave PAW DFT code. That relaxed each cell's atoms again at its volume, to 0.003 eV/Å, and found its force constants by perturbation theory, at 300 eV and Γ. They were interpolated to 4×4×4 wavevectors, with the long-ranged forces of the Born charges. A mode's diffusivity sums its couplings to the others by the heat flux, and we gave that sum's delta function a Gaussian's standard deviation of 0.36 to 0.37 meV, which is four spacings of the lower half of the modes. The modes have Bose–Einstein statistics, and the structure is frozen at every temperature. Anharmonicity, the long free paths of sound waves, any electrons' heat and a film's interfaces are left out.", "known_error": "It usually reads low, and it failed its check on changes. For about 35 chalcogenide glasses and films at room temperature, it gave a median of about 0.75 of the measured value, and 0.6 to 1.15 for eight in ten. Most bulk selenides read about 0.7, as did Ge₂Sb₂Te₅, the best-measured film, while one laboratory's films and two Te-rich glasses mostly read high. It followed the changes among bulk Ge–Ga–Se glasses, but among like tellurides it did worse than assuming none. Other temperatures are unchecked, and many such glasses soften or crystallise below 600 K.", "numerical_tests": "In tests on about ten chalcogenide cells, another k-point moved the value at 300 K by up to 4%, and the recommended 500 eV by about 1% at most. Leaving out the Born charges' forces lowered it by 2 to 6%. VASP's force constants, with our own sum, gave 7% more in one cell. Twice the atoms moved GeSe₂'s by −1 ± 3%.", "cautions": ["Some of these results are doubtful; see the notes after them."], "at_300_k_w_per_m_k": 0.126, "its_standard_error_over_the_cells": 0.004, "by_cell_at_300_k_w_per_m_k": {"1": 0.109, "2": 0.124, "3": 0.125, "4": 0.125, "5": 0.137, "6": 0.138}, "thermal_diffusivity_at_300_k_mm2_per_s": 0.0996, "by_temperature_w_per_m_k": {"100 K": 0.116, "150 K": 0.122, "200 K": 0.124, "250 K": 0.126, "300 K": 0.126, "400 K": 0.127, "500 K": 0.127, "600 K": 0.128}, "notes_on_the_results": {"cautions": ["In cell 3, some interpolated modes away from Γ are imaginary, and are left out."]}}, "minimum_thermal_conductivity": {"method": "Cahill and Pohl's formula, for comparison, with the speeds of sound from Voigt's averages of VASP's r²SCAN+rVV10 elastic constants. For those a learned potential proposed how the ions follow a strain.", "known_error": "It reads high. For about 35 chalcogenides, the value at 300 K was a median 1.3 times the measured one, and 1.1 to 2.1 for eight in ten. Such cells' Young's moduli average about 14% under the measured ones, so the speeds are probably a little low.", "longitudinal_and_transverse_speeds_km_per_s": [1.97, 1.05], "at_300_k_w_per_m_k": 0.23, "at_high_temperature_w_per_m_k": 0.23}, "thermodynamics": {"method": "Our harmonic sums over the same r²SCAN+rVV10 modes of our DFT code, at constant volume.", "known_error": "They weren't checked against measurements. They leave out anharmonicity, expansion, the glass transition and the configurational entropy.", "heat_capacity_j_per_g_k": {"100 K": 0.224, "150 K": 0.265, "200 K": 0.285, "250 K": 0.296, "300 K": 0.303, "400 K": 0.31, "500 K": 0.313, "600 K": 0.315}, "vibrational_entropy_at_300_k_j_per_k_and_mole_of_atoms": 43.0, "zero_point_energy_mev_per_atom": 26.1}, "vibrations": {"method": "Our sums over the same harmonic r²SCAN+rVV10 modes and Allen–Feldman diffusivities of our DFT code, with the cells pooled. A participation ratio is 1 where all atoms share a mode's energy equally.", "known_error": "They weren't checked against measurements. In four cells of various glasses, VASP's wavenumbers agreed within about 5 cm⁻¹ (root mean square). So small a cell describes the lowest band poorly, and overstates a localised mode's participation ratio.", "columns": ["per cent of the modes", "their mean diffusivity in mm²/s", "per cent of the conductivity at 300 K", "their mean participation ratio at Γ", "per cent of the infrared intensity at Γ, by the Born charges of every cell"], "by_wavenumber_per_cm": {"0 to 20": [4.0, 0.364, 15.6, 0.43, 0.1], "20 to 40": [10.8, 0.236, 27.0, 0.48, 0.6], "40 to 60": [11.1, 0.171, 20.1, 0.46, 1.2], "60 to 80": [10.3, 0.133, 14.3, 0.43, 2.3], "80 to 100": [9.4, 0.091, 8.9, 0.39, 3.2], "100 to 120": [8.6, 0.068, 6.0, 0.33, 3.2], "120 to 140": [6.7, 0.037, 2.5, 0.24, 2.1], "140 to 160": [1.4, 0.011, 0.2, 0.12, 0.4], "160 to 180": [0.2, 0.002, 0.0, 0.07, 0.2], "180 to 200": [3.8, 0.006, 0.2, 0.07, 2.5], "200 to 220": [2.6, 0.006, 0.2, 0.07, 3.6], "220 to 240": [5.5, 0.009, 0.5, 0.09, 8.7], "240 to 260": [7.9, 0.021, 1.6, 0.14, 28.0], "260 to 280": [10.1, 0.023, 2.2, 0.16, 24.0], "280 to 300": [5.3, 0.014, 0.7, 0.09, 13.9], "300 to 320": [2.3, 0.008, 0.2, 0.07, 6.0]}}, "dielectric_response": {"method": "Perturbation theory in r²SCAN+rVV10 by our DFT code, on one shifted k-point, with the ions' part from the harmonic modes at Γ. One soft mode can dominate that part in a cell, so these are medians over every cell.", "known_error": "These weren't checked against measurements, and defect levels in a quenched cell's gap can inflate them. In 99 chalcogenide cells the electronic constant was a median 6% above that of a method in VASP, and the static one 9%. In cell 2, the program warned that the k-points may be too few for this response.", "electronic_dielectric_constant": 6.78, "static_dielectric_constant": 8.36, "mean_born_charges_e": {"Ge": 2.33, "Se": -0.35}}, "run_times": ["r²SCAN+rVV10 relaxation, perturbation theory with a field and Allen–Feldman sums in our DFT code, 6 runs (100 atoms): 1,055 to 1,533 s each on 16 vCPUs (AMD EPYC)."]}